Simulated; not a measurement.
{"material": "amorphous SiO₂/largely crystalline HfO₂ with an oxide layer of 50% Ga and 50% Li", "family": "dipole layers between amorphous silica and largely crystalline hafnia", "design": {"dopant": "Li", "codopant": "Ga", "share": 50}, "added_cations_1e14_per_cm2": {"Ga": 3.63, "Li": 3.63}, "method": "Learned potentials made this structure. NEP89 quenched the two films, and PET-MAD relaxed them, and then, with every mass set to 25 u, melted the middle of the stack at 5000 K, held it at 3200 K for 4.5 ps, cooled it to 1400 K in 9 ps and then to 100 K, and relaxed it. r²SCAN at 500 eV (PAW, Γ point, dipole correction) then relaxed it for up to 12 steps, towards 0.12 eV/Å. Atoms tagged 0 stayed where the potentials put them, and those tagged 2 moved as one body. The undoped stacks' and crystalline oxides' values were calculated beforehand in the DFT code, with the same PAW files. A threshold shift is the vacuum step of a blank, which is the same stack with a layer of HfO₂, less this stack's.", "check_against_measurements": "This method missed its check: for six elements, differences between mean shifts were 0.32 V off, where 0.25 was allowed and predicting no change gives 0.44. That supports a large change's direction, and not its size. The other quantities are unchecked. No measured shift was compared for Ga. No measured shift was compared for Li.", "limits": "There is no silicon channel, gate metal or fixed charge, and the layer was put at the interface by hand. The potentials have no explicit long-range electrostatics. PET-MAD's energies favour large dipoles more than r²SCAN's do, so it probably exaggerates differences between layers. The slab's free faces can set its gap. The melt's height is fixed by an assumed volume for each oxide, which the added thickness mostly repeats.", "note": "This is one small glass. Its step scatters from glass to glass by 0.6 to 1.2 V, depending on the layer, so only the mean of many is a prediction. A state's shares are as the DFT code divides it among the atoms, and another division would give other shares.", "zero_of_the_shifts": "The blank only adds HfO₂ to HfO₂, which should shift nothing, yet its vacuum step lies 0.26 ± 0.05 V from that of the stack with no layer, for an unknown cause. So the zero of these shifts is unsure by about that much, and those from the blank were mostly more negative than the measured ones.", "threshold_shift_of_all_cells_V": {"mean": -0.603, "standard_error": 0.082, "cells": 127, "mean_from_the_stack_with_no_layer": -0.336}, "r2SCAN": {"vacuum_step_hafnia_less_silica_eV": -0.453, "slab_gap_eV": 3.806, "highest_filled_state_shares": {"O": 0.95, "Si": 0.01, "Hf": 0.04, "Li": 0.0, "Ga": 0.0}, "lowest_empty_state_shares": {"O": 0.57, "Si": 0.14, "Hf": 0.01, "Li": 0.03, "Ga": 0.25}, "threshold_shift_V": -1.135, "largest_force_left_eV_per_angstrom": 0.628, "dopants": {"Ga": {"effective_coordination_number": 3.72, "oxygen_bond_angstrom": 1.823, "share_of_its_oxygens_on_Si": 0.62, "share_of_its_oxygens_on_Hf": 0.23}, "Li": {"effective_coordination_number": 3.21, "oxygen_bond_angstrom": 1.922, "share_of_its_oxygens_on_Si": 0.57, "share_of_its_oxygens_on_Hf": 0.43}}, "Si_O_Si_bridges": 40, "oxygens_on_one_Si": 15, "O_O_bonds": 0}, "structure_from_the_learned_potentials": {"cell_angstrom": [10.5, 10.5, 28.0], "elements": "O Si O O Si O O O O O O O Si Si O O Si Si O O Si O O O O O O Si Si O Si Si O Si Si Si O Si O O O Si Si O O O O O Si Si O O Si Si O O O O O O Si O O O O Si O O O O Si O O O O Hf O O Hf O O O O O O O Hf O O O O O O Hf O O O O Hf O O O Hf Hf O O Hf Hf O O O O O O O O Hf O Hf O Hf Hf O Hf O Hf O Hf O Hf Hf O Hf O O Hf O Hf Hf O O Hf O Hf O O O Li O Li Li Ga Ga O Ga Ga O O O Li", "tags": "1110101000100111000001001001111110110001010111110001001000010100101100101222221122111122212121221122121111222111111212221222212121112121222112111111111111111111", "positions_angstrom": [[4.54, 5.791, 13.159], [1.006, 7.328, 10.27], [9.359, 2.37, 11.317], [10.174, 3.996, 5.268], [5.409, 1.929, 11.75], [6.128, 1.006, 5.746], [5.51, 1.843, 10.107], [4.032, 7.667, 8.369], [0.287, 7.834, 7.584], [8.171, 8.088, 7.933], [4.629, 0.58, 12.253], [9.475, 1.37, 5.659], [5.433, 10.312, 6.64], [3.023, 5.274, 9.213], [10.145, 8.23, 9.839], [9.026, 0.117, 12.417], [9.619, 8.668, 8.334], [2.504, 10.096, 6.902], [2.319, 4.42, 5.646], [2.261, 8.677, 6.1], [0.765, 8.012, 6.039], [6.968, 7.016, 10.011], [1.303, 0.606, 6.529], [10.314, 9.224, 5.428], [8.342, 7.459, 12.959], [5.412, 8.695, 6.322], [7.575, 3.194, 5.57], [1.026, 4.325, 13.972], [5.025, 9.59, 11.752], [3.934, 5.294, 10.432], [7.007, 10.394, 15.814], [8.262, 1.229, 11.475], [10.352, 4.179, 9.842], [4.936, 7.294, 7.065], [4.269, 4.275, 13.64], [9.944, 3.852, 11.415], [6.409, 2.52, 7.872], [6.594, 1.3, 8.933], [6.242, 6.45, 7.512], [1.698, 6.174, 9.258], [8.523, 5.543, 8.492], [9.38, 10.082, 13.928], [10.264, 0.127, 6.313], [7.872, 0.878, 9.88], [0.685, 3.675, 12.507], [4.311, 8.387, 12.519], [9.089, 9.104, 17.145], [6.629, 9.407, 11.779], [9.132, 2.937, 5.976], [0.816, 5.0, 5.9], [6.099, 10.469, 8.123], [2.342, 8.244, 10.45], [6.217, 2.586, 6.247], [9.75, 4.507, 8.366], [0.358, 5.777, 14.201], [9.269, 3.171, 7.58], [0.504, 5.069, 7.498], [4.152, 6.164, 6.189], [0.719, 6.55, 5.336], [4.586, 9.479, 10.184], [3.755, 4.588, 6.419], [2.659, 4.302, 14.055], [2.544, 9.824, 8.494], [3.454, 4.271, 7.983], [10.074, 0.642, 14.972], [7.463, 6.754, 8.505], [4.654, 3.174, 12.478], [6.963, 1.828, 12.241], [3.888, 0.28, 6.499], [4.923, 3.544, 5.92], [3.403, 8.808, 9.382], [9.679, 10.195, 7.776], [9.272, 0.419, 19.044], [2.724, 2.339, 20.712], [10.499, 2.33, 20.907], [4.129, 7.58, 21.202], [2.757, 0.582, 22.663], [8.008, 0.582, 22.663], [10.348, 4.225, 17.153], [3.795, 9.345, 17.002], [10.492, 5.827, 20.911], [8.002, 4.081, 22.678], [2.44, 0.291, 14.809], [3.884, 4.125, 18.955], [5.034, 3.95, 15.028], [1.356, 3.938, 18.474], [9.375, 4.077, 21.202], [2.752, 4.079, 22.673], [0.318, 0.576, 22.722], [0.564, 3.479, 15.3], [2.716, 5.825, 20.715], [3.74, 5.929, 16.947], [7.966, 5.825, 20.717], [7.79, 5.911, 18.602], [7.975, 2.341, 20.717], [10.499, 9.325, 20.903], [6.237, 5.778, 17.314], [3.85, 7.599, 18.976], [1.466, 2.33, 22.295], [8.005, 7.578, 22.668], [1.339, 7.668, 18.877], [5.564, 7.585, 22.732], [5.219, 7.594, 17.271], [10.099, 0.389, 17.042], [2.636, 7.675, 14.718], [6.521, 3.296, 17.814], [4.128, 4.081, 21.202], [6.717, 2.333, 22.299], [5.245, 9.33, 20.91], [3.695, 2.356, 16.908], [9.086, 5.908, 17.016], [8.953, 4.175, 19.003], [9.147, 7.456, 19.108], [1.051, 9.126, 16.72], [7.919, 0.862, 16.726], [0.314, 7.578, 22.727], [4.98, 4.177, 16.997], [5.568, 0.581, 22.725], [9.38, 7.576, 21.199], [5.561, 4.081, 22.731], [7.64, 9.489, 18.649], [4.134, 0.583, 21.198], [2.753, 7.578, 22.67], [6.712, 5.83, 22.302], [5.25, 2.334, 20.909], [7.889, 2.134, 18.545], [5.242, 5.833, 20.916], [2.505, 9.395, 18.554], [2.723, 9.329, 20.714], [2.516, 5.874, 18.56], [10.371, 7.549, 17.492], [1.433, 0.754, 18.01], [1.465, 9.326, 22.294], [10.492, 8.89, 13.903], [7.975, 9.328, 20.715], [2.635, 2.304, 18.65], [0.311, 4.077, 22.728], [9.385, 0.578, 21.197], [6.715, 9.33, 22.296], [3.681, 0.563, 19.128], [7.917, 9.693, 14.634], [1.461, 5.825, 22.299], [6.617, 7.693, 18.805], [3.944, 0.571, 16.011], [6.463, 9.292, 16.894], [9.686, 2.373, 17.36], [6.66, 0.628, 19.042], [1.067, 1.682, 14.588], [5.6, 7.576, 15.262], [7.31, 7.83, 14.523], [3.792, 6.62, 11.652], [1.575, 9.114, 14.858], [4.297, 7.398, 14.064], [5.696, 0.585, 15.169], [7.448, 7.845, 11.49], [9.823, 6.407, 12.824], [8.977, 4.972, 11.998], [0.693, 6.684, 11.659], [1.116, 5.953, 17.011], [2.246, 6.099, 15.521]]}, "structure_after_r2SCAN": {"cell_angstrom": [10.5, 10.5, 28.0], "elements": "O Si O O Si O O O O O O O Si Si O O Si Si O O Si O O O O O O Si Si O Si Si O Si Si Si O Si O O O Si Si O O O O O Si Si O O Si Si O O O O O O Si O O O O Si O O O O Si O O O O Hf O O Hf O O O O O O O Hf O O O O O O Hf O O O O Hf O O O Hf Hf O O Hf Hf O O O O O O O O Hf O Hf O Hf Hf O Hf O Hf O Hf O Hf Hf O Hf O O Hf O Hf Hf O O Hf O Hf O O O Li O Li Li Ga Ga O Ga Ga O O O Li", "tags": "1110101000100111000001001001111110110001010111110001001000010100101100101222221122111122212121221122121111222111111212221222212121112121222112111111111111111111", "positions_angstrom": [[5.043, 5.542, 12.964], [1.017, 7.28, 10.278], [9.592, 2.19, 11.3], [10.174, 3.996, 5.268], [5.583, 1.756, 11.759], [6.128, 1.006, 5.746], [5.547, 1.728, 10.126], [4.032, 7.667, 8.369], [0.287, 7.834, 7.584], [8.171, 8.088, 7.933], [4.926, 0.345, 12.271], [9.475, 1.37, 5.659], [5.433, 10.312, 6.64], [3.169, 5.319, 9.21], [10.105, 8.183, 9.842], [9.188, -0.104, 12.162], [9.619, 8.668, 8.334], [2.504, 10.096, 6.902], [2.319, 4.42, 5.646], [2.261, 8.677, 6.1], [0.765, 8.012, 6.039], [6.995, 6.946, 10.048], [1.303, 0.606, 6.529], [10.314, 9.224, 5.428], [8.396, 7.306, 12.817], [5.412, 8.695, 6.322], [7.575, 3.194, 5.57], [1.276, 4.227, 13.801], [5.371, 9.504, 11.494], [4.228, 5.266, 10.287], [7.192, 10.229, 15.567], [8.418, 1.108, 11.331], [10.357, 4.132, 9.812], [4.936, 7.294, 7.065], [4.514, 4.137, 13.512], [10.08, 3.706, 11.376], [6.409, 2.52, 7.872], [6.594, 1.3, 8.933], [6.242, 6.45, 7.512], [1.796, 6.136, 9.299], [8.523, 5.543, 8.492], [9.558, 9.877, 13.675], [10.264, 0.127, 6.313], [7.997, 1.016, 9.715], [0.936, 3.61, 12.322], [5.182, 8.064, 12.164], [9.323, 8.879, 16.853], [6.958, 9.586, 11.156], [9.132, 2.937, 5.976], [0.816, 5.0, 5.9], [6.099, 10.469, 8.123], [2.276, 8.281, 10.453], [6.217, 2.586, 6.247], [9.75, 4.507, 8.366], [0.465, 5.59, 14.116], [9.269, 3.171, 7.58], [0.504, 5.069, 7.498], [4.152, 6.164, 6.189], [0.719, 6.55, 5.336], [4.551, 9.519, 10.117], [3.755, 4.588, 6.419], [2.911, 4.394, 13.855], [2.544, 9.824, 8.494], [3.454, 4.271, 7.983], [10.272, 0.446, 14.68], [7.463, 6.754, 8.505], [4.736, 2.958, 12.404], [7.159, 1.732, 12.161], [3.888, 0.28, 6.499], [4.923, 3.544, 5.92], [3.365, 8.792, 9.391], [9.679, 10.195, 7.776], [9.547, 0.18, 18.735], [3.0, 2.069, 20.414], [10.774, 2.061, 20.608], [4.404, 7.31, 20.904], [3.032, 0.312, 22.364], [8.284, 0.313, 22.365], [10.632, 3.981, 16.898], [4.011, 9.084, 16.695], [10.768, 5.557, 20.613], [8.278, 3.812, 22.379], [2.624, 0.067, 14.493], [4.169, 3.874, 18.688], [5.245, 3.703, 14.875], [1.669, 3.687, 18.183], [9.651, 3.808, 20.904], [3.028, 3.809, 22.374], [0.594, 0.306, 22.423], [0.919, 3.236, 15.051], [2.992, 5.555, 20.416], [4.006, 5.664, 16.698], [8.242, 5.555, 20.418], [7.989, 5.531, 18.269], [8.251, 2.071, 20.418], [10.775, 9.056, 20.605], [6.518, 5.606, 16.854], [4.102, 7.362, 18.679], [1.742, 2.06, 21.996], [8.281, 7.308, 22.369], [1.58, 7.422, 18.58], [5.84, 7.315, 22.434], [5.468, 7.383, 16.979], [10.366, 0.152, 16.738], [2.874, 7.488, 14.211], [6.936, 3.431, 17.868], [4.404, 3.812, 20.903], [6.993, 2.063, 22.001], [5.521, 9.06, 20.612], [4.035, 2.105, 16.684], [9.328, 5.622, 16.729], [9.364, 3.928, 18.734], [9.393, 7.178, 18.808], [1.272, 8.847, 16.374], [8.131, 0.733, 16.406], [0.59, 7.309, 22.428], [5.274, 3.996, 16.833], [5.844, 0.312, 22.426], [9.656, 7.306, 20.901], [5.837, 3.812, 22.432], [7.911, 9.189, 18.372], [4.41, 0.314, 20.9], [3.029, 7.308, 22.371], [6.988, 5.561, 22.004], [5.525, 2.064, 20.611], [8.171, 1.899, 18.266], [5.518, 5.563, 20.617], [2.77, 9.121, 18.276], [2.999, 9.059, 20.415], [2.75, 5.628, 18.29], [10.588, 7.283, 17.198], [1.753, 0.5, 17.621], [1.741, 9.056, 21.996], [10.643, 8.667, 13.639], [8.251, 9.059, 20.416], [2.913, 2.042, 18.359], [0.587, 3.807, 22.43], [9.661, 0.308, 20.898], [6.991, 9.06, 21.998], [3.936, 0.284, 18.837], [8.082, 9.532, 14.367], [1.737, 5.556, 22.0], [6.879, 7.394, 18.497], [4.094, 0.326, 15.744], [6.712, 9.09, 16.634], [9.969, 2.123, 17.064], [6.955, 0.396, 18.714], [1.23, 1.488, 14.189], [5.724, 7.458, 14.988], [7.44, 7.643, 14.387], [5.446, 6.182, 11.194], [1.773, 8.877, 14.525], [4.563, 7.18, 13.661], [5.866, 0.413, 14.959], [7.742, 8.004, 11.338], [9.85, 6.198, 12.8], [9.054, 4.702, 12.066], [0.622, 6.528, 11.566], [1.383, 5.713, 16.741], [2.626, 5.958, 15.285]]}, "run_times": ["melt and quench of 2 cells with the learned potential PET-MAD, 64 runs (160 atoms): 3,092 to 6,317 s each on 4 vCPUs (AMD EPYC, Intel Xeon).", "r²SCAN relaxation, 128 runs (160 atoms): 94 to 675 s each on 16 vCPUs (AMD EPYC, Intel Xeon).", "HSE06 single point, 4 runs (160 atoms): 408 to 799 s each on 16 vCPUs (AMD EPYC, Intel Xeon)."]}